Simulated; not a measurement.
{"series": "Ions by the loss of Et from SiEt₄₋ₙClₙ, in the gas", "what_changes": "the number of Et ligands that Cl replaces, n", "about": "These values are gathered from the members' own records, and the series may have further members that aren't given here. A pair of members is compared in the methods that have both. The methods disagree on it if two put it in opposite orders, each by more than any stated margin, and it's otherwise too close to tell if one is within that margin. Signs are counted likewise. A percentage is null where the mean size is within the margin. Agreement between methods doesn't show that they're right.", "quantities": [{"quantity": "the threshold at 0 K of dissociative attachment, with the electron on what is lost, in eV", "methods_and_checks": ["A threshold is the least energy that an electron has to bring for the parts at rest, with no barrier or resonance calculated, and a negative one means that the step gives out energy. Single points in PySCF, in a triple-zeta basis with diffuse functions (quadruple zeta for CCSD(T)), on ωB97X-D3(BJ) structures, with a shared spin–orbit shift and, unless the value is vertical, zero-point energy. A member may never have been made. Each ion has the lowest form that any start reached. Other isomers weren't searched for, and may lie lower. Thresholds of attachment aren't checked against measurements."], "members": [{"member": "e⁻ + SiEt4 → SiEt3 + C2H5⁻", "ωB97M-V": 4.09, "PBE0-D3(BJ)": 3.97, "r²SCAN-D4": 3.84, "B2GP-PLYP-D3(BJ)": 4.02, "CCSD(T)": 4.01}, {"member": "e⁻ + SiEt3Cl → SiEt2Cl + C2H5⁻", "ωB97M-V": 4.11, "PBE0-D3(BJ)": 4.0, "r²SCAN-D4": 3.87, "B2GP-PLYP-D3(BJ)": 4.05, "CCSD(T)": 4.04}, {"member": "e⁻ + SiEt2Cl2 → SiEtCl2 + C2H5⁻", "ωB97M-V": 4.12, "PBE0-D3(BJ)": 4.02, "r²SCAN-D4": 3.89, "B2GP-PLYP-D3(BJ)": 4.07, "CCSD(T)": 4.07}, {"member": "e⁻ + SiEtCl3 → SiCl3 + C2H5⁻", "ωB97M-V": 4.17, "PBE0-D3(BJ)": 4.08, "r²SCAN-D4": 3.94, "B2GP-PLYP-D3(BJ)": 4.14, "CCSD(T)": 4.13}], "agreement": {"margin": 0.05, "all methods": {"on_each_member's_sign": {"agree": 4, "disagree": 0}, "on_each_pair's_order": {"agree": 2, "disagree": 0, "too_close_to_tell": 4}}, "PBE0-D3(BJ) against ωB97M-V": {"on_each_member's_sign": {"agree": 4, "disagree": 0}, "on_each_pair's_order": {"agree": 2, "disagree": 0, "too_close_to_tell": 4}, "mean_difference": -0.105, "mean_absolute_difference_as_percent_of_the_mean_size": 2.5, "mean_absolute_difference_in_changes_between_members_as_percent_of_their_mean_size": null}, "r²SCAN-D4 against ωB97M-V": {"on_each_member's_sign": {"agree": 4, "disagree": 0}, "on_each_pair's_order": {"agree": 2, "disagree": 0, "too_close_to_tell": 4}, "mean_difference": -0.238, "mean_absolute_difference_as_percent_of_the_mean_size": 5.8, "mean_absolute_difference_in_changes_between_members_as_percent_of_their_mean_size": null}, "B2GP-PLYP-D3(BJ) against ωB97M-V": {"on_each_member's_sign": {"agree": 4, "disagree": 0}, "on_each_pair's_order": {"agree": 2, "disagree": 0, "too_close_to_tell": 4}, "mean_difference": -0.0525, "mean_absolute_difference_as_percent_of_the_mean_size": 1.3, "mean_absolute_difference_in_changes_between_members_as_percent_of_their_mean_size": null}, "CCSD(T) against ωB97M-V": {"on_each_member's_sign": {"agree": 4, "disagree": 0}, "on_each_pair's_order": {"agree": 2, "disagree": 0, "too_close_to_tell": 4}, "mean_difference": -0.06, "mean_absolute_difference_as_percent_of_the_mean_size": 1.5, "mean_absolute_difference_in_changes_between_members_as_percent_of_their_mean_size": null}}}, {"quantity": "the threshold at 0 K of dissociative ionisation, in eV", "methods_and_checks": ["A threshold is the least energy that an electron has to bring for the parts at rest, with no barrier or resonance calculated, and a negative one means that the step gives out energy. Single points in PySCF, in a triple-zeta basis with diffuse functions (quadruple zeta for CCSD(T)), on ωB97X-D3(BJ) structures, with a shared spin–orbit shift and, unless the value is vertical, zero-point energy. A member may never have been made. Each ion has the lowest form that any start reached. Other isomers weren't searched for, and may lie lower. The check that follows covers only the members that are marked as within it. On 16 measured thresholds of dissociative ionisation (of halomethanes, three hydrides and three carbonyls), ωB97M-V is off by a mean of 0.25 eV (2.1%), which passes the limit of 3% that was set beforehand, as do its trends."], "members": [{"member": "e⁻ + SiEt4 → SiEt3⁺ + C2H5 + 2 e⁻", "ωB97M-V": 9.69, "PBE0-D3(BJ)": 9.59, "r²SCAN-D4": 9.47, "B2GP-PLYP-D3(BJ)": 9.64, "CCSD(T)": 9.83}, {"member": "e⁻ + SiEt3Cl → SiEt2Cl⁺ + C2H5 + 2 e⁻", "ωB97M-V": 10.26, "PBE0-D3(BJ)": 10.17, "r²SCAN-D4": 10.04, "B2GP-PLYP-D3(BJ)": 10.21, "CCSD(T)": 10.38}, {"member": "e⁻ + SiEt2Cl2 → SiEtCl2⁺ + C2H5 + 2 e⁻", "ωB97M-V": 10.9, "PBE0-D3(BJ)": 10.84, "r²SCAN-D4": 10.69, "B2GP-PLYP-D3(BJ)": 10.85, "CCSD(T)": 11.0}, {"member": "e⁻ + SiEtCl3 → SiCl3⁺ + C2H5 + 2 e⁻", "ωB97M-V": 11.68, "PBE0-D3(BJ)": 11.65, "r²SCAN-D4": 11.47, "B2GP-PLYP-D3(BJ)": 11.64, "CCSD(T)": 11.73}], "agreement": {"margin": 0.05, "all methods": {"on_each_member's_sign": {"agree": 4, "disagree": 0}, "on_each_pair's_order": {"agree": 6, "disagree": 0}}, "PBE0-D3(BJ) against ωB97M-V": {"on_each_member's_sign": {"agree": 4, "disagree": 0}, "on_each_pair's_order": {"agree": 6, "disagree": 0}, "mean_difference": -0.07, "mean_absolute_difference_as_percent_of_the_mean_size": 0.7, "mean_absolute_difference_in_changes_between_members_as_percent_of_their_mean_size": 3.6}, "r²SCAN-D4 against ωB97M-V": {"on_each_member's_sign": {"agree": 4, "disagree": 0}, "on_each_pair's_order": {"agree": 6, "disagree": 0}, "mean_difference": -0.215, "mean_absolute_difference_as_percent_of_the_mean_size": 2.0, "mean_absolute_difference_in_changes_between_members_as_percent_of_their_mean_size": 0.6}, "B2GP-PLYP-D3(BJ) against ωB97M-V": {"on_each_member's_sign": {"agree": 4, "disagree": 0}, "on_each_pair's_order": {"agree": 6, "disagree": 0}, "mean_difference": -0.0475, "mean_absolute_difference_as_percent_of_the_mean_size": 0.4, "mean_absolute_difference_in_changes_between_members_as_percent_of_their_mean_size": 0.5}, "CCSD(T) against ωB97M-V": {"on_each_member's_sign": {"agree": 4, "disagree": 0}, "on_each_pair's_order": {"agree": 6, "disagree": 0}, "mean_difference": 0.103, "mean_absolute_difference_as_percent_of_the_mean_size": 1.0, "mean_absolute_difference_in_changes_between_members_as_percent_of_their_mean_size": 4.4}}}, {"quantity": "the threshold at 0 K of dissociative attachment, with the electron on what remains, in eV", "methods_and_checks": ["A threshold is the least energy that an electron has to bring for the parts at rest, with no barrier or resonance calculated, and a negative one means that the step gives out energy. Single points in PySCF, in a triple-zeta basis with diffuse functions (quadruple zeta for CCSD(T)), on ωB97X-D3(BJ) structures, with a shared spin–orbit shift and, unless the value is vertical, zero-point energy. A member may never have been made. Each ion has the lowest form that any start reached. Other isomers weren't searched for, and may lie lower. Thresholds of attachment aren't checked against measurements."], "members": [{"member": "e⁻ + SiEt4 → SiEt3⁻ + C2H5", "ωB97M-V": 2.78, "PBE0-D3(BJ)": 2.73, "r²SCAN-D4": 2.56, "B2GP-PLYP-D3(BJ)": 2.78, "CCSD(T)": 2.73}, {"member": "e⁻ + SiEt3Cl → SiEt2Cl⁻ + C2H5", "ωB97M-V": 2.18, "PBE0-D3(BJ)": 2.16, "r²SCAN-D4": 2.01, "B2GP-PLYP-D3(BJ)": 2.19, "CCSD(T)": 2.17}, {"member": "e⁻ + SiEt2Cl2 → SiEtCl2⁻ + C2H5", "ωB97M-V": 1.58, "PBE0-D3(BJ)": 1.58, "r²SCAN-D4": 1.47, "B2GP-PLYP-D3(BJ)": 1.62, "CCSD(T)": 1.62}, {"member": "e⁻ + SiEtCl3 → SiCl3⁻ + C2H5", "ωB97M-V": 0.9, "PBE0-D3(BJ)": 0.9, "r²SCAN-D4": 0.81, "B2GP-PLYP-D3(BJ)": 0.96, "CCSD(T)": 0.99}], "agreement": {"margin": 0.05, "all methods": {"on_each_member's_sign": {"agree": 4, "disagree": 0}, "on_each_pair's_order": {"agree": 6, "disagree": 0}}, "PBE0-D3(BJ) against ωB97M-V": {"on_each_member's_sign": {"agree": 4, "disagree": 0}, "on_each_pair's_order": {"agree": 6, "disagree": 0}, "mean_difference": -0.0175, "mean_absolute_difference_as_percent_of_the_mean_size": 0.9, "mean_absolute_difference_in_changes_between_members_as_percent_of_their_mean_size": 2.7}, "r²SCAN-D4 against ωB97M-V": {"on_each_member's_sign": {"agree": 4, "disagree": 0}, "on_each_pair's_order": {"agree": 6, "disagree": 0}, "mean_difference": -0.148, "mean_absolute_difference_as_percent_of_the_mean_size": 7.9, "mean_absolute_difference_in_changes_between_members_as_percent_of_their_mean_size": 7.2}, "B2GP-PLYP-D3(BJ) against ωB97M-V": {"on_each_member's_sign": {"agree": 4, "disagree": 0}, "on_each_pair's_order": {"agree": 6, "disagree": 0}, "mean_difference": 0.0275, "mean_absolute_difference_as_percent_of_the_mean_size": 1.5, "mean_absolute_difference_in_changes_between_members_as_percent_of_their_mean_size": 3.4}, "CCSD(T) against ωB97M-V": {"on_each_member's_sign": {"agree": 4, "disagree": 0}, "on_each_pair's_order": {"agree": 6, "disagree": 0}, "mean_difference": 0.0175, "mean_absolute_difference_as_percent_of_the_mean_size": 2.6, "mean_absolute_difference_in_changes_between_members_as_percent_of_their_mean_size": 7.5}}}]}